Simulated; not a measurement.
{"title": "SiH₃CH₃(g) → SiH₂CH₃* + H*, at two top atoms that face each other across a trough (bare Si and bare Si) on otherwise H-covered Si(110)", "sort": "dissociative adsorption", "process": "epitaxy on Si from the vapour, or its doping, pretreatment or contamination", "equation": "SiH₃CH₃(g) → SiH₂CH₃* + H*", "surface": "H-covered Si(110): unreconstructed. Each dangling bond bears H, except at the reacting site. The site is two top atoms that face each other across a trough (Si and Si), which are bare. What it costs to uncover a site isn't counted. In the equation, * marks a group on the surface.", "molecules": ["methylsilane"], "series": [{"series": "dissociative adsorption, as the site changes (reaction: SiH₃CH₃(g) → SiH₂CH₃* + H*; crystal: Si; face: (110); cover of the other sites: H)", "what_changes": "the site", "here": "at two top atoms that face each other across a trough (bare Si and bare Si)"}, {"series": "dissociative adsorption, as the reaction changes (crystal: Si; face: (110); cover of the other sites: H; at two top atoms that face each other across a trough (bare Si and bare Si))", "what_changes": "the reaction", "here": "SiH₃CH₃(g) → SiH₂CH₃* + H*"}], "method": {"slab": "The slab has 5 atomic layers, and was built at the bulk's r²SCAN+rVV10 lattice constants. Its lowest layer is held, as is the underside's ending of H. The top's reconstruction and cover were chosen, and weren't tested against others. For this record DFT relaxed all but the 24 held atoms of the slab's 82 (Si₆₀H₂₂), in a periodic cell of 11.53 by 10.87 Å at 90° (1.25 nm²) that is 27.5 Å high.", "dft": "Plane-wave PAW DFT in our DFT code, with a cutoff of 510 eV (around which the plane waves fade out), a 2×2 mesh of k-points shifted from Γ by 0.5 and 0.5 of a step, Gaussian smearing of 0.02 eV and a dipole correction. Each gas is one molecule in a box, at the same cutoff. Structures were converged on r²SCAN+rVV10's own forces, to 0.03 eV/Å unless a doubt says otherwise, by our optimiser, in which a learned potential only chooses the next point. Each energy is then a single point with a search for lower electronic states, magnetic ones included. The values in HSE06-D3(BJ), rev-vdW-DF2 and RPBE are such single points on r²SCAN+rVV10's structures, and not those methods' own minima or saddles. RPBE has no dispersion term, so can put a state that dispersion binds, as it does a large adsorbed molecule, far too high.", "search": "Paths were searched with the potential PET-MAD (PET-MAD-S 1.6, learned from r²SCAN without spin), with D3(BJ) added. From 2 choices of reacting atoms it relaxed 106 poses with the bonds half made, tried to climb from 12 of them to saddles, and drove the bonds from 10 other starts, and found 10 paths, repeats included. 3 of the lowest paths were then tried in DFT. The record gives one that runs downhill from the gas if there is one, and otherwise the lowest, preferring those without side reactions. Each saddle has a negative curvature in DFT, and was followed down on both sides. A lower path, or another reaction altogether, may exist. Any barrier between the gas and the path's start wasn't searched for in DFT.", "zero_point_terms": "They are harmonic, from the vibrations of 20 atoms at and around the reacting bonds, with all the others held. Each is for r²SCAN+rVV10's own states, and needn't suit a method whose value is between others."}, "known_errors": ["This sort of step missed our check against measurements. Against 3 measured activation energies of hydrides' and HCl's sticking on Si(001) and Ge(001), with zero-point terms added and the lowest of our mechanisms for each, r²SCAN+rVV10 was off by 0.33 eV on average (98% of their mean size), and too low in each. On the same structures the error was 0.26 eV (77%) in HSE06-D3(BJ), 0.21 eV (62%) in rev-vdW-DF2, 0.19 eV (57%) in RPBE. An apparent activation energy of sticking is only a rough measure of the saddle's energy from the gas.", "In 94 random steps of this kind, a second search with two to four times the tries found a path more than 0.1 eV lower, or one with no barrier, in 6, where barriers averaged 1.0 eV. Six slower ones hadn't ended, and neither search can find a mechanism that wasn't among its routes.", "On our structures, mostly of non-metals, VASP's single points repeated 133 of r²SCAN+rVV10's barriers to 0.008 eV on average (1% of their mean size), and 159 reaction energies to 0.012 eV (1%). A finer k-mesh moved such values by under 0.01 eV on average (under 1%), and by 0.17 eV at most.", "Energies are electronic ones, extrapolated to no smearing, with no zero-point, thermal or entropy terms and no spin–orbit coupling. They hold for this slab and coverage, and the slab's size wasn't varied for this case."], "reacting_bonds": {"site_and_mechanism": "SiH₂CH₃ goes to a surface Si atom and H to the other", "bonds_to_form": ["Si83–Si5", "H88–Si8"], "bonds_to_break": ["Si83–H88"]}, "outcome": "One saddle was found on the path.", "values": [{"quantity": "barrier", "definition": "The energy of the saddle less that of the path's start.", "eV": {"r²SCAN+rVV10": 0.05, "HSE06-D3(BJ)": 0.06, "rev-vdW-DF2": 0.04, "RPBE": 0.05}, "agreement": "The slab's 3 methods with dispersion span 0.02 eV.", "zero_point_term_to_add_eV": {"r²SCAN+rVV10": -0.02}}, {"quantity": "saddle's energy from the gas", "definition": "The energy of the saddle less that of the reactants apart. It's negative where the saddle lies below the gas's level.", "eV": {"r²SCAN+rVV10": -0.2, "HSE06-D3(BJ)": -0.34, "rev-vdW-DF2": -0.37, "RPBE": 0.27}, "agreement": "The slab's 3 methods with dispersion agree on the sign, and span 0.17 eV, or 85% of r²SCAN+rVV10's value. RPBE, without dispersion, has the opposite sign to r²SCAN+rVV10.", "zero_point_term_to_add_eV": {"r²SCAN+rVV10": 0.01}}, {"quantity": "reverse barrier", "definition": "The energy of the saddle less that of the path's end.", "eV": {"r²SCAN+rVV10": 2.21, "HSE06-D3(BJ)": 2.23, "rev-vdW-DF2": 2.02, "RPBE": 2.06}, "agreement": "The slab's 3 methods with dispersion span 0.21 eV, or 10% of r²SCAN+rVV10's value.", "zero_point_term_to_add_eV": {"r²SCAN+rVV10": -0.05}}, {"quantity": "largest rise", "definition": "Each method's own largest rise from one state to a later one, between the reactants and the products, among the states that it calculated. In r²SCAN+rVV10 it's from the path's start to the saddle.", "eV": {"r²SCAN+rVV10": 0.05, "HSE06-D3(BJ)": 0.06, "rev-vdW-DF2": 0.04, "RPBE": 0.27}, "agreement": "The slab's 3 methods with dispersion span 0.02 eV.", "zero_point_term_to_add_eV": {"r²SCAN+rVV10": -0.02}}, {"quantity": "adsorption energy", "definition": "The energy of the path's start less that of the reactants apart. It's negative where the gas binds, before it reacts. Only places near the reacting sites were searched.", "eV": {"r²SCAN+rVV10": -0.25, "HSE06-D3(BJ)": -0.4, "rev-vdW-DF2": -0.41, "RPBE": 0.22}, "agreement": "The slab's 3 methods with dispersion agree on the sign, and span 0.16 eV, or 64% of r²SCAN+rVV10's value. RPBE, without dispersion, has the opposite sign to r²SCAN+rVV10.", "zero_point_term_to_add_eV": {"r²SCAN+rVV10": 0.03}}, {"quantity": "reaction energy", "definition": "The energy of the path's end less that of the reactants apart. It's negative where the step releases energy. The product is the minimum in which this path ends, and may not be the lowest.", "eV": {"r²SCAN+rVV10": -2.4, "HSE06-D3(BJ)": -2.57, "rev-vdW-DF2": -2.39, "RPBE": -1.79}, "agreement": "The slab's 3 methods with dispersion agree on the sign, and span 0.18 eV, or 7% of r²SCAN+rVV10's value. RPBE, without dispersion, has the same sign as r²SCAN+rVV10.", "zero_point_term_to_add_eV": {"r²SCAN+rVV10": 0.06}}], "rate_constants": {"about": "log₁₀ of rates in s⁻¹ over one saddle at one site, by harmonic transition-state theory. Each takes its method's energies, and r²SCAN+rVV10's quantum vibrations of the atoms that the zero-point terms cover, with those under 50 cm⁻¹ raised to that. The spread is that of the methods with dispersion. It isn't the whole error, since tunnelling, other paths, anharmonic motion and the other atoms' entropy are left out. None is given where a barrier is too low for the theory, or from a molecule that the method binds by under 3kT. They haven't been checked against measurements, and aren't rates of growth or etching.", "tables": [{"of": "From the gas over the saddle. It's for a free site and an ideal gas at 1 Torr, and holds while adsorbed molecules mostly desorb again. None is given where they would mostly fill the site.", "rates": [{"celsius": 400, "log10_per_second": {"r²SCAN+rVV10": 2.7, "HSE06-D3(BJ)": 3.7, "rev-vdW-DF2": 4.0, "RPBE": -0.8}, "spread_in_decades": 1.3}, {"celsius": 600, "log10_per_second": {"r²SCAN+rVV10": 2.5, "HSE06-D3(BJ)": 3.3, "rev-vdW-DF2": 3.5, "RPBE": -0.2}, "spread_in_decades": 1.0}, {"celsius": 800, "log10_per_second": {"r²SCAN+rVV10": 2.4, "HSE06-D3(BJ)": 3.1, "rev-vdW-DF2": 3.2, "RPBE": 0.2}, "spread_in_decades": 0.8}, {"celsius": 1000, "log10_per_second": {"r²SCAN+rVV10": 2.4, "HSE06-D3(BJ)": 3.0, "rev-vdW-DF2": 3.1, "RPBE": 0.6}, "spread_in_decades": 0.7}]}, {"of": "From the path's start over the saddle. The molecule can desorb instead, so this doesn't rank gases by how readily they react.", "rates": [{"celsius": 400, "log10_per_second": {"r²SCAN+rVV10": null, "HSE06-D3(BJ)": 12.0, "rev-vdW-DF2": null, "RPBE": null}}, {"celsius": 600, "log10_per_second": {"r²SCAN+rVV10": null, "HSE06-D3(BJ)": 12.1, "rev-vdW-DF2": null, "RPBE": null}}, {"celsius": 800, "log10_per_second": {"r²SCAN+rVV10": null, "HSE06-D3(BJ)": 12.1, "rev-vdW-DF2": null, "RPBE": null}}, {"celsius": 1000, "log10_per_second": {"r²SCAN+rVV10": null, "HSE06-D3(BJ)": 12.2, "rev-vdW-DF2": null, "RPBE": null}}]}, {"of": "Backwards from the path's end over the saddle.", "rates": [{"celsius": 400, "log10_per_second": {"r²SCAN+rVV10": -3.3, "HSE06-D3(BJ)": -3.5, "rev-vdW-DF2": -1.9, "RPBE": -2.2}, "spread_in_decades": 1.6}, {"celsius": 600, "log10_per_second": {"r²SCAN+rVV10": 0.5, "HSE06-D3(BJ)": 0.3, "rev-vdW-DF2": 1.6, "RPBE": 1.3}, "spread_in_decades": 1.3}, {"celsius": 800, "log10_per_second": {"r²SCAN+rVV10": 2.8, "HSE06-D3(BJ)": 2.7, "rev-vdW-DF2": 3.7, "RPBE": 3.5}, "spread_in_decades": 1.0}, {"celsius": 1000, "log10_per_second": {"r²SCAN+rVV10": 4.4, "HSE06-D3(BJ)": 4.3, "rev-vdW-DF2": 5.2, "RPBE": 5.0}, "spread_in_decades": 0.9}]}]}, "notes": ["In the potential, 5 of the 10 paths that were found reached the product with no saddle."], "states": {"about": "All of these are r²SCAN+rVV10's, unless a key names another method. An atom's number is its place in the cell, and a bonded neighbour is any atom within about 1.3 times the sum of the covalent radii, which at a saddle can be a mere contact. Energies count from the surface before the step, with any arriving gas far away. An imaginary wavenumber is from DFT's curvature along a direction that the optimiser's model gave, so its size is a lower limit. Stiff vibrations are the harmonic ones above 1300 cm⁻¹, of the atoms around the reacting bonds alone. Bader's charges are left out where their basins were doubtful, and on a slab with covalent bonds between like atoms, where their signs can mislead. Löwdin's are on another scale, and are too positive by the electrons that their orbitals miss, as their mean shows. Atoms' moments are Hirshfeld's. A slab's gap and edges are those of the whole thin slab at its k-points, surface states and underside included, so they aren't the material's own. Those points omit Γ, so they can overstate even the slab's gap, and serve only to compare states. Where a molecule has no bound empty level, its LUMO is a state of its box. The dipole is the whole cell's, and is positive where its positive end is on top.", "in_order": [{"state": "the surface before the step", "is": "a minimum", "stiff_vibrations_per_cm": [2148, 2149, 2152, 2157], "bonded_neighbours_Å": {"Si5": "Si2 2.33, Si17 2.33, Si3 2.33", "Si8": "Si11 2.33, Si20 2.33, Si10 2.33"}, "loewdin_charges_e": {"Si5": 0.02, "Si8": 0.02, "mean of all atoms": 0.04}, "moments_muB": {"cell": 0.0, "Si8": -0.57, "Si5": 0.57}, "gap_eV": {"r²SCAN+rVV10": 1.21, "HSE06-D3(BJ)": 1.55}, "band_edges_from_the_vacuum_eV": {"r²SCAN+rVV10": {"highest_filled": -5.09, "lowest_empty": -3.88}, "HSE06-D3(BJ)": {"highest_filled": -5.27, "lowest_empty": -3.73}}, "dipole_e_Å": -0.02}, {"state": "the arriving gas", "is": "a molecule of SiCH₆", "lengths_Å": {"Si83–H88": 1.48}, "stiff_vibrations_per_cm": [1457, 1458, 2216, 2217, 2221, 3039, 3117, 3118], "bonded_neighbours_Å": {"Si83": "H90 1.48, H89 1.48, H88 1.48, C84 1.87", "H88": "Si83 1.48"}, "loewdin_charges_e": {"Si83": 0.74, "H88": -0.1, "mean of all atoms": 0.04}, "homo_lumo_gap_eV": {"r²SCAN+rVV10": 8.06, "HSE06-D3(BJ)": 8.33}}, {"state": "the path's start", "is": "a minimum", "energy_eV": -0.25, "lengths_Å": {"Si83–Si5": 3.94, "H88–Si8": 1.72, "Si83–H88": 1.58}, "bonded_neighbours_Å": {"Si5": "Si17 2.36, Si2 2.36, Si3 2.37", "Si8": "H88 1.72, Si20 2.33, Si10 2.34, Si11 2.34", "Si83": "H90 1.47, H89 1.48, H88 1.58, C84 1.85", "H88": "Si83 1.58, Si8 1.72"}, "loewdin_charges_e": {"Si5": -0.29, "Si8": 0.25, "Si83": 0.85, "H88": -0.08, "mean of all atoms": 0.04}, "gap_eV": {"r²SCAN+rVV10": 1.11, "HSE06-D3(BJ)": 1.53}, "dipole_e_Å": 0.43}, {"state": "the saddle", "is": "a saddle", "energy_eV": -0.2, "lengths_Å": {"Si83–Si5": 3.38, "H88–Si8": 1.72, "Si83–H88": 1.62}, "angles_deg": {"H88–Si83–Si5": 66, "Si83–H88–Si8": 136}, "imaginary_wavenumber_per_cm": 64, "bonded_neighbours_Å": {"Si5": "Si17 2.35, Si2 2.36, Si3 2.38", "Si8": "H88 1.72, Si20 2.32, Si11 2.34, Si10 2.34", "Si83": "H90 1.47, H89 1.49, H88 1.62, C84 1.86", "H88": "Si83 1.62, Si8 1.72"}, "loewdin_charges_e": {"Si5": -0.24, "Si8": 0.24, "Si83": 0.8, "H88": -0.09, "mean of all atoms": 0.04}, "gap_eV": {"r²SCAN+rVV10": 1.1, "HSE06-D3(BJ)": 1.47}, "dipole_e_Å": 0.28}, {"state": "the path's end", "is": "a minimum", "energy_eV": -2.4, "lengths_Å": {"Si83–Si5": 2.36, "H88–Si8": 1.49, "Si83–H88": 3.33}, "bonded_neighbours_Å": {"Si5": "Si3 2.35, Si2 2.35, Si17 2.36, Si83 2.36", "Si8": "H88 1.49, Si10 2.34, Si11 2.35, Si20 2.35", "Si83": "H89 1.48, H90 1.49, C84 1.87, Si5 2.36", "H88": "Si8 1.49"}, "loewdin_charges_e": {"Si5": -0.03, "Si8": 0.14, "Si83": 0.6, "H88": -0.06, "mean of all atoms": 0.04}, "gap_eV": {"r²SCAN+rVV10": 2.05, "HSE06-D3(BJ)": 2.48}, "dipole_e_Å": 0.12}]}, "structures": {"about": "Positions in Å of the reacting groups and the atoms that hold them, with the vacuum along +z. The slab is periodic in its plane, so two bonded atoms may be printed a cell apart. The minima and saddles are r²SCAN+rVV10's.", "the path's start": "Si2 3.94 1.45 14.89; Si3 7.57 1.47 14.91; Si5 5.74 2.95 15.18; Si8 3.86 6.91 14.63; Si10 1.89 8.15 14.87; Si11 5.82 8.15 14.87; Si17 5.79 3.99 13.06; Si20 3.88 5.36 12.89; Si83 4.25 5.86 17.37; C84 3.57 4.40 18.29; H85 3.86 4.51 19.34; H86 2.49 4.36 18.22; H87 4.00 3.48 17.89; H88 3.85 5.69 15.85; H89 3.58 7.13 17.76; H90 5.71 6.01 17.37", "the saddle": "Si2 3.91 1.46 14.89; Si3 7.56 1.50 14.92; Si5 5.70 2.97 15.12; Si8 3.88 6.83 14.67; Si10 1.92 8.10 14.91; Si11 5.82 8.12 14.88; Si17 5.78 4.02 13.02; Si20 3.86 5.38 12.86; Si83 4.53 5.29 17.28; C84 3.98 3.80 18.24; H85 4.09 4.04 19.30; H86 2.92 3.58 18.06; H87 4.56 2.92 17.99; H88 4.03 5.51 15.75; H89 3.75 6.45 17.81; H90 5.95 5.65 17.32", "the path's end": "Si2 3.86 1.36 14.87; Si3 7.68 1.35 14.86; Si5 5.78 2.72 14.93; Si8 3.81 6.82 14.87; Si10 1.90 8.17 14.86; Si11 5.76 8.13 14.89; Si17 5.77 4.08 13.01; Si20 3.84 5.44 12.97; Si83 5.93 3.65 17.10; C84 4.89 2.63 18.27; H85 5.01 2.99 19.30; H86 3.83 2.69 18.02; H87 5.18 1.58 18.24; H88 3.74 5.95 16.08; H89 5.52 5.08 17.16; H90 7.36 3.58 17.50"}, "run_times": ["relaxations with the learned potential PET-MAD and D3(BJ) (82 atoms): 25 s on 8 vCPUs (AMD EPYC).", "r²SCAN+rVV10 relaxation in our DFT code, with the learned potential PET-MAD choosing the steps, 7 runs (82 to 90 atoms): 34 to 219 s each on 16 vCPUs (AMD EPYC).", "r²SCAN+rVV10 single point in our DFT code, with a search for lower electronic states, 10 runs (82 to 90 atoms): 93 to 208 s each on 16 vCPUs (AMD EPYC, Intel Xeon).", "search for the step's paths with the learned potential PET-MAD and D3(BJ) (90 atoms): 1,212 s on 16 vCPUs (AMD EPYC).", "r²SCAN+rVV10 relaxation of a molecule in our DFT code, with the learned potential PET-MAD choosing the steps (8 atoms): 19 s on 8 vCPUs (AMD EPYC).", "r²SCAN+rVV10 single point of a molecule in our DFT code, with a search for lower electronic states (8 atoms): 18 s on 8 vCPUs (AMD EPYC).", "r²SCAN+rVV10 search for saddles and their ends in our DFT code, with the learned potential PET-MAD choosing the steps (90 atoms): 2,777 s on 16 vCPUs (AMD EPYC).", "rev-vdW-DF2 single point of a molecule in our DFT code, with a search for lower electronic states (8 atoms): 14 s on 8 vCPUs (AMD EPYC).", "RPBE single point of a molecule in our DFT code, with a search for lower electronic states (8 atoms): 9 s on 8 vCPUs (AMD EPYC).", "HSE06-D3(BJ) single point of a molecule in our DFT code, with a search for lower electronic states (8 atoms): 14 s on 8 vCPUs (AMD EPYC).", "rev-vdW-DF2 single point in our DFT code, with a search for lower electronic states (82 atoms): 79 s on 16 vCPUs (AMD EPYC).", "RPBE single point in our DFT code, with a search for lower electronic states (82 atoms): 82 s on 16 vCPUs (AMD EPYC).", "HSE06-D3(BJ) single point in our DFT code, with a search for lower electronic states (82 atoms): 15 s on one H200.", "rev-vdW-DF2 single points on 3 structures in our DFT code, with a search for lower electronic states (90 atoms): 228 s on 16 vCPUs (AMD EPYC).", "RPBE single points on 3 structures in our DFT code, with a search for lower electronic states (90 atoms): 208 s on 16 vCPUs (AMD EPYC).", "HSE06-D3(BJ) single points on 3 structures in our DFT code, with a search for lower electronic states (90 atoms): 49 s on one H200.", "r²SCAN+rVV10 force constants by finite differences in our DFT code, 4 runs (82 to 90 atoms): 1,005 to 1,611 s each on 16 vCPUs (AMD EPYC).", "r²SCAN+rVV10 force constants by finite differences in our DFT code (8 atoms): 98 s on 8 vCPUs (AMD EPYC)."]}